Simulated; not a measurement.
{"material": "amorphous SiO₂/largely crystalline HfO₂ with an oxide layer of 75% Pm and 25% Pb", "family": "dipole layers between amorphous silica and largely crystalline hafnia", "design": {"dopant": "Pm", "codopant": "Pb", "share": 25}, "added_cations_1e14_per_cm2": {"Pb": 1.81, "Pm": 5.44}, "method": "Learned potentials made this structure. NEP89 quenched the two films, and PET-MAD relaxed them, and then, with every mass set to 25 u, melted the middle of the stack at 5000 K, held it at 3200 K for 4.5 ps, cooled it to 1400 K in 9 ps and then to 100 K, and relaxed it. r²SCAN in our DFT code at 500 eV (PAW, Γ point, dipole correction) then relaxed it for up to 12 steps, towards 0.12 eV/Å. Atoms tagged 0 stayed where the potentials put them, and those tagged 2 moved as one body. The undoped stacks' and crystalline oxides' values were calculated beforehand in our DFT code, with the same PAW files. A threshold shift is the vacuum step of a blank, which is the same stack with a layer of HfO₂, less this stack's. The learned potential is poor for open 4f shells, so it melted La in place of Pm, and only the DFT relaxation tells the two apart. There Pm is trivalent, with its 4f electrons held in the core, so their levels are left out of the gap.", "check_against_measurements": "This method missed its check: for six elements, differences between mean shifts were 0.32 V off, where 0.25 was allowed and predicting no change gives 0.44. That supports a large change's direction, and not its size. The other quantities are unchecked. No measured shift was compared for Pb. No measured shift was compared for Pm.", "limits": "There is no silicon channel, gate metal or fixed charge, and the layer was put at the interface by hand. The potentials have no explicit long-range electrostatics. PET-MAD's energies favour large dipoles more than r²SCAN's do, so it probably exaggerates differences between layers. The slab's free faces can set its gap. The melt's height is fixed by an assumed volume for each oxide, which the added thickness mostly repeats.", "note": "This is one small glass. Its step scatters from glass to glass by 0.6 to 1.2 V, depending on the layer, so only the mean of many is a prediction. A state's shares are as our DFT code divides it among the atoms, and another division would give other shares.", "caution": "Some of these results are doubtful; see the notes after them.", "zero_of_the_shifts": "The blank only adds HfO₂ to HfO₂, which should shift nothing, yet its vacuum step lies 0.26 ± 0.05 V from that of the stack with no layer, for an unknown cause. So the zero of these shifts is unsure by about that much, and those from the blank were mostly more negative than the measured ones.", "threshold_shift_of_all_cells_V": {"mean": -0.621, "standard_error": 0.069, "cells": 128, "mean_from_the_stack_with_no_layer": -0.356}, "r2SCAN": {"vacuum_step_hafnia_less_silica_eV": 0.45, "slab_gap_eV": 3.388, "highest_filled_state_shares": {"O": 0.78, "Si": 0.01, "Hf": 0.03, "Pm": 0.01, "Pb": 0.17}, "lowest_empty_state_shares": {"O": 0.67, "Si": 0.29, "Hf": 0.0, "Pm": 0.03, "Pb": 0.01}, "threshold_shift_V": -1.246, "largest_force_left_eV_per_angstrom": 0.189, "dopants": {"Pb": {"effective_coordination_number": 5.78, "oxygen_bond_angstrom": 2.522, "share_of_its_oxygens_on_Si": 0.46, "share_of_its_oxygens_on_Hf": 0.77}, "Pm": {"effective_coordination_number": 5.23, "oxygen_bond_angstrom": 2.371, "share_of_its_oxygens_on_Si": 0.46, "share_of_its_oxygens_on_Hf": 0.61}}, "Si_O_Si_bridges": 40, "oxygens_on_one_Si": 16, "O_O_bonds": 0}, "structure_from_the_learned_potentials": {"cell_angstrom": [10.5, 10.5, 29.0], "elements": "O Si O O Si O O O Si O O O Si Si O O Si O O Si Si Si O O O O O O O Si Si O O Si O Si Si O Si O O O O O O O Si O O Si O Si O Si O Si O O O Si O O O Si O O Si Si O O O O O O Hf O O Hf O Hf O Hf O O Hf O O O O O O Hf O O Hf Hf O O Hf O Hf O O O O O O Hf Hf Hf O Hf O Hf Hf O Hf O O O O Hf O O O Hf Hf O O Hf O O O Hf O O Hf O O O Hf O O O Pm O O O O O O Pm Pm Pb Pb O Pm Pm O O O Pm O", "tags": "1110100111100111100000000110110111001101000010001111101001101001000010112221222212112121221121211111221121111122211211221122122112221211122212211111111111111111111", "positions_angstrom": [[1.567, 8.602, 9.003], [0.849, 9.671, 10.05], [5.892, 6.049, 9.016], [5.727, 4.44, 7.099], [5.29, 8.804, 10.951], [9.86, 3.636, 5.699], [4.069, 10.345, 7.438], [8.218, 6.989, 10.655], [3.035, 8.824, 16.144], [6.979, 3.744, 9.396], [7.139, 5.488, 12.701], [3.89, 1.062, 5.096], [5.192, 7.603, 5.884], [6.956, 0.11, 9.267], [0.366, 6.587, 10.065], [3.017, 6.192, 9.176], [1.572, 6.929, 8.993], [2.062, 2.992, 5.448], [9.553, 6.292, 5.857], [6.739, 4.906, 8.257], [4.602, 10.347, 5.893], [10.162, 10.208, 6.325], [0.714, 2.523, 7.636], [4.682, 3.587, 5.011], [3.867, 2.398, 7.354], [5.882, 7.686, 11.947], [1.601, 8.821, 15.4], [0.279, 1.008, 5.528], [9.547, 2.878, 9.26], [9.505, 7.513, 9.835], [3.622, 2.554, 5.734], [8.069, 7.718, 13.308], [4.365, 9.886, 11.737], [7.348, 6.945, 12.071], [6.201, 0.14, 6.06], [4.479, 6.776, 8.727], [0.507, 4.73, 14.859], [0.563, 0.835, 9.937], [4.22, 1.172, 8.38], [3.39, 0.984, 9.776], [7.399, 4.626, 5.123], [4.439, 8.884, 5.186], [8.222, 4.952, 7.57], [5.248, 6.187, 5.089], [5.788, 1.12, 8.78], [1.017, 6.368, 7.565], [5.783, 4.693, 5.507], [9.318, 7.638, 8.193], [10.003, 5.721, 13.993], [9.326, 0.735, 15.053], [6.568, 9.669, 10.495], [3.112, 0.358, 11.306], [2.711, 1.451, 12.388], [8.778, 4.847, 6.024], [8.013, 1.164, 9.848], [7.301, 9.563, 6.563], [8.658, 9.953, 5.784], [0.281, 0.519, 14.267], [10.112, 4.257, 16.142], [10.303, 7.266, 6.949], [8.659, 1.762, 13.983], [10.142, 0.188, 7.879], [4.367, 7.405, 7.254], [8.121, 2.807, 10.058], [7.586, 9.566, 8.166], [0.325, 8.695, 6.295], [10.347, 1.604, 8.647], [0.586, 2.57, 6.02], [8.405, 3.068, 11.59], [6.732, 8.081, 6.161], [9.914, 8.993, 10.437], [4.563, 8.101, 9.709], [8.818, 9.364, 21.974], [5.319, 6.641, 22.173], [1.819, 8.116, 23.559], [6.188, 0.786, 14.985], [3.56, 1.72, 23.983], [0.065, 0.279, 22.453], [5.312, 4.112, 21.977], [0.065, 5.528, 22.46], [4.578, 3.105, 15.066], [5.321, 8.115, 23.564], [3.591, 5.612, 20.412], [2.688, 8.398, 17.703], [7.066, 0.277, 22.46], [6.886, 8.023, 19.775], [7.064, 1.717, 23.988], [6.951, 5.234, 20.355], [0.069, 9.411, 23.926], [1.816, 6.641, 22.171], [7.518, 3.914, 15.064], [8.81, 4.878, 19.609], [1.815, 1.392, 22.167], [8.768, 7.169, 16.008], [8.813, 2.864, 23.564], [2.218, 9.092, 19.615], [4.183, 8.279, 19.76], [4.043, 7.706, 15.533], [5.133, 1.664, 16.397], [4.916, 0.832, 18.327], [1.813, 2.863, 23.56], [7.072, 9.411, 23.936], [3.413, 0.179, 20.282], [1.162, 2.576, 19.129], [3.568, 6.971, 23.983], [6.393, 6.5, 15.624], [3.732, 3.068, 19.695], [2.888, 1.516, 18.739], [10.13, 1.067, 18.711], [5.264, 6.592, 19.919], [0.065, 1.716, 23.984], [3.566, 5.528, 22.458], [8.818, 6.642, 22.172], [7.332, 7.039, 17.511], [2.047, 4.341, 19.758], [8.815, 1.394, 22.171], [8.402, 3.287, 16.784], [0.547, 8.066, 19.741], [3.571, 9.414, 23.935], [0.07, 6.969, 23.987], [8.907, 2.87, 18.916], [9.142, 8.728, 19.924], [5.324, 9.362, 21.978], [5.316, 1.39, 22.174], [6.516, 2.67, 17.413], [8.82, 8.115, 23.561], [7.066, 5.527, 22.461], [0.182, 5.185, 20.255], [1.451, 0.094, 18.346], [3.566, 0.278, 22.457], [7.056, 4.16, 23.938], [1.822, 9.362, 21.974], [8.968, 9.909, 18.419], [5.313, 2.865, 23.563], [8.92, 6.879, 18.934], [10.365, 0.105, 20.415], [5.672, 9.642, 19.286], [8.807, 4.114, 21.98], [7.07, 6.967, 23.989], [1.813, 4.112, 21.977], [7.965, 5.791, 14.574], [0.058, 4.159, 23.934], [3.562, 4.162, 23.935], [3.816, 10.263, 15.857], [6.14, 8.976, 15.043], [7.986, 4.988, 17.74], [5.505, 6.098, 18.063], [3.111, 2.191, 16.893], [6.311, 8.89, 17.399], [1.873, 9.755, 11.291], [2.318, 5.258, 18.052], [10.224, 8.272, 14.37], [6.001, 2.634, 19.849], [6.456, 2.607, 13.48], [0.737, 6.774, 17.479], [6.85, 0.417, 20.301], [2.378, 1.6, 14.774], [10.327, 2.121, 12.409], [8.64, 9.793, 15.136], [0.912, 3.399, 13.97], [1.825, 5.543, 15.301], [4.038, 5.406, 16.211], [9.516, 1.462, 16.545]]}, "structure_after_r2SCAN": {"cell_angstrom": [10.5, 10.5, 29.0], "elements": "O Si O O Si O O O Si O O O Si Si O O Si O O Si Si Si O O O O O O O Si Si O O Si O Si Si O Si O O O O O O O Si O O Si O Si O Si O Si O O O Si O O O Si O O Si Si O O O O O O Hf O O Hf O Hf O Hf O O Hf O O O O O O Hf O O Hf Hf O O Hf O Hf O O O O O O Hf Hf Hf O Hf O Hf Hf O Hf O O O O Hf O O O Hf Hf O O Hf O O O Hf O O Hf O O O Hf O O O Pm O O O O O O Pm Pm Pb Pb O Pm Pm O O O Pm O", "tags": "1110100111100111100000000110110111001101000010001111101001101001000010112221222212112121221121211111221121111122211211221122122112221211122212211111111111111111111", "positions_angstrom": [[1.581, 8.632, 8.982], [0.853, 9.704, 10.03], [5.906, 6.079, 8.971], [5.727, 4.44, 7.099], [5.326, 8.724, 10.988], [9.86, 3.636, 5.699], [4.069, 10.345, 7.438], [8.223, 6.991, 10.567], [3.397, 8.78, 15.798], [6.955, 3.798, 9.461], [7.425, 5.523, 12.705], [3.89, 1.062, 5.096], [5.192, 7.603, 5.884], [6.958, 0.116, 9.322], [0.393, 6.619, 10.061], [3.013, 6.176, 9.14], [1.587, 6.95, 8.984], [2.062, 2.992, 5.448], [9.553, 6.292, 5.857], [6.739, 4.906, 8.257], [4.602, 10.347, 5.893], [10.162, 10.208, 6.325], [0.714, 2.523, 7.636], [4.682, 3.587, 5.011], [3.867, 2.398, 7.354], [5.992, 7.652, 11.994], [1.924, 8.678, 15.161], [0.279, 1.008, 5.528], [9.117, 2.6, 8.711], [9.527, 7.53, 9.82], [3.622, 2.554, 5.734], [8.382, 7.792, 13.138], [4.395, 9.832, 11.727], [7.498, 6.979, 12.051], [6.201, 0.14, 6.06], [4.479, 6.776, 8.727], [1.068, 4.824, 14.681], [0.536, 0.91, 9.967], [4.22, 1.172, 8.38], [3.396, 0.976, 9.773], [7.399, 4.626, 5.123], [4.439, 8.884, 5.186], [8.222, 4.952, 7.57], [5.248, 6.187, 5.089], [5.794, 1.104, 8.752], [1.017, 6.368, 7.565], [5.783, 4.693, 5.507], [9.318, 7.638, 8.193], [10.522, 5.864, 13.891], [9.632, 0.815, 14.844], [6.573, 9.555, 10.441], [3.174, 0.327, 11.306], [2.818, 1.437, 12.383], [8.778, 4.847, 6.024], [7.8, 1.198, 10.184], [7.301, 9.563, 6.563], [8.658, 9.953, 5.784], [0.574, 0.464, 14.077], [10.757, 4.361, 16.031], [10.303, 7.266, 6.949], [9.035, 1.846, 13.742], [10.142, 0.188, 7.879], [4.367, 7.405, 7.254], [8.146, 2.807, 9.998], [7.586, 9.566, 8.166], [0.325, 8.695, 6.295], [10.347, 1.604, 8.647], [0.586, 2.57, 6.02], [9.022, 3.26, 11.24], [6.732, 8.081, 6.161], [9.927, 9.024, 10.402], [4.531, 8.037, 9.775], [9.473, 9.359, 21.724], [5.973, 6.636, 21.924], [2.474, 8.11, 23.309], [6.447, 1.035, 14.785], [4.215, 1.714, 23.733], [0.72, 0.274, 22.203], [5.966, 4.106, 21.727], [0.72, 5.522, 22.21], [5.379, 3.686, 15.051], [5.975, 8.109, 23.314], [4.241, 5.616, 20.172], [3.208, 8.374, 17.386], [7.721, 0.272, 22.21], [7.437, 8.136, 19.468], [7.719, 1.712, 23.738], [7.564, 5.26, 20.108], [0.723, 9.405, 23.676], [2.471, 6.635, 21.922], [8.176, 4.033, 14.906], [9.44, 4.995, 19.383], [2.47, 1.386, 21.917], [9.346, 7.332, 15.859], [9.467, 2.858, 23.314], [2.809, 9.107, 19.302], [4.733, 8.295, 19.488], [4.51, 7.787, 15.16], [5.702, 2.088, 16.218], [5.522, 0.95, 18.01], [2.468, 2.858, 23.311], [7.726, 9.405, 23.687], [4.096, 0.184, 19.968], [1.804, 2.613, 18.864], [4.223, 6.966, 23.733], [6.943, 6.742, 15.485], [4.376, 3.087, 19.419], [3.516, 1.551, 18.459], [10.746, 1.142, 18.47], [5.871, 6.662, 19.7], [0.72, 1.711, 23.734], [4.221, 5.522, 22.208], [9.472, 6.636, 21.922], [7.889, 7.224, 17.362], [2.689, 4.377, 19.497], [9.47, 1.389, 21.921], [9.014, 3.43, 16.655], [1.158, 8.123, 19.529], [4.225, 9.408, 23.685], [0.724, 6.963, 23.738], [9.569, 2.977, 18.693], [9.775, 8.82, 19.672], [5.978, 9.356, 21.728], [5.971, 1.385, 21.924], [7.137, 2.88, 17.343], [9.474, 8.109, 23.311], [7.72, 5.521, 22.212], [0.837, 5.22, 20.005], [2.063, 0.149, 18.042], [4.22, 0.272, 22.207], [7.711, 4.154, 23.688], [2.477, 9.357, 21.724], [9.626, 9.968, 18.131], [5.967, 2.86, 23.313], [9.5, 6.99, 18.779], [11.002, 0.176, 20.152], [6.169, 9.769, 19.08], [9.462, 4.108, 21.73], [7.725, 6.962, 23.739], [2.468, 4.107, 21.728], [8.468, 5.938, 14.48], [0.713, 4.154, 23.684], [4.216, 4.157, 23.685], [4.05, 10.247, 15.449], [6.454, 9.191, 14.982], [8.634, 5.167, 17.508], [6.113, 6.186, 17.849], [3.656, 2.238, 16.562], [6.768, 9.033, 17.185], [1.882, 9.793, 11.259], [2.997, 5.283, 17.804], [10.472, 8.435, 14.232], [6.593, 2.685, 19.665], [6.886, 2.95, 13.34], [1.289, 6.687, 17.178], [7.448, 0.496, 20.04], [2.603, 1.374, 14.739], [10.737, 2.245, 12.35], [8.848, 9.929, 14.943], [1.367, 3.438, 13.833], [2.422, 5.583, 15.085], [4.603, 5.654, 16.03], [10.007, 1.55, 16.282]]}, "notes_on_the_results": {"known_limit": "Where our DFT code holds a lanthanide's 4f shell in the core, it uses pslibrary's PAW files with an added f projector. That projector was set by agreement with VASP, so a repeat in VASP isn't wholly independent. "}, "run_times": ["melt and quench of 2 cells with the learned potential PET-MAD, 64 runs (163 atoms): 2,333 to 4,987 s each on 4 vCPUs (AMD EPYC, Intel Xeon).", "r²SCAN relaxation in our DFT code, 128 runs (163 atoms): 156 to 1,598 s each on 16 vCPUs (AMD EPYC, Intel Xeon).", "HSE06 single point in our DFT code, 4 runs (163 atoms): 1,265 to 1,348 s each on 16 vCPUs (AMD EPYC, Intel Xeon)."]}